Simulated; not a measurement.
{"formula": "RbYZnCl6", "space_group": "P-31c", "property": "relaxed structure and formation energy", "method": {"name": "r²SCAN+rVV10", "program": "dft"}, "notes": ["A learned potential took the relaxation's first steps, and DFT finished it. No distortion of lower symmetry was looked for, except any that an order of spins or orbitals brings, so the crystal may be unstable against one.", "The hull is built from a list of measured and predicted phases of these elements, in the same method. Most of those were relaxed by a learned potential and then loosely by DFT, which in a few left the potential's cell as it was.", "In our tests the cohesive energies of 22 transition metals missed by 0.4 eV per atom on average, and a compound carries its elements' errors in proportion.", "Our list of phases has no other structure of this formula, so none was compared.", "The gap of a halide in r²SCAN+rVV10 is typically 25 to 35% too narrow, by our tests."], "values": {"formation_energy_eV_per_atom": -2.182, "energy_above_hull_meV_per_atom": 45, "cohesive_energy_eV_per_atom": 3.82, "band_gap_eV": 5.01, "gap_is_direct": true, "least_direct_gap_eV": 5.01, "density_g_per_cm3": 2.78, "volume_Å3_per_atom": 30.08, "magnetic_order": "none", "dimensions_of_bonding": 3, "is_polar": false, "nearest_neighbours_Å": {"Zn–Cl": 2.47, "Y–Cl": 2.64, "Rb–Cl": 3.23}, "neighbours": {"Rb": "6 Cl at 3.23 Å [RbCl₆ octahedron, angles 82 to 98°]", "Y": "6 Cl at 2.64 Å [YCl₆ octahedron, angles 80 to 97°]", "Zn": "6 Cl at 2.47 Å [ZnCl₆ octahedron, angles 86 to 97°]", "Cl": "1 Zn at 2.47 Å, 1 Y at 2.64 Å and 1 Rb at 3.23 Å"}, "shortest_distances_of_other_pairs_Å": {"Y–Zn": 3.83}, "lowest_mixture_of_other_formulas": [{"formula": "RbY2Cl7", "space_group": "Pnma", "share_of_atoms": 0.37, "formation_energy_eV_per_atom": -2.672, "structure_is_from": "the Materials Project"}, {"formula": "ZnCl2", "space_group": "P4_2/nmc", "share_of_atoms": 0.333, "formation_energy_eV_per_atom": -1.424, "structure_is_from": "the Materials Project"}, {"formula": "Rb2YCl5", "space_group": "Pnma", "share_of_atoms": 0.296, "formation_energy_eV_per_atom": -2.575, "structure_is_from": "Alexandria"}], "energy_above_that_mixture_meV_per_atom": 45}, "structure": {"cell": {"a": 6.628, "c": 14.233}, "sites": [["Rb", "2b", 0, 0, 0], ["Y", "2c", "1/3", "2/3", 0.25], ["Zn", "2d", "2/3", "1/3", 0.25], ["Cl", "12i", 0.0194, 0.3801, 0.6477]], "relaxed_in": "r²SCAN+rVV10", "before_relaxation": {"source": "a calculated one from the Alexandria database", "space_group": "P-31c", "cell": {"a": 6.749, "c": 14.652}, "sites": [["Rb", "2b", 0, 0, 0], ["Y", "2c", "1/3", "2/3", 0.25], ["Zn", "2d", "2/3", "1/3", 0.25], ["Cl", "12i", 0.0172, 0.3846, 0.6494]]}}, "notes_on_the_results": {"notes": ["Through its 6 Cl, Y shares edges with 3 Zn. Through its 6 Cl, Zn shares edges with 3 Y. That count leaves out Rb.", "The formation energy is relative to bcc Rb, hcp Y (ferromagnetic in r²SCAN+rVV10, unlike the real metal; the moments lower that metal by about 40 meV per Y atom), hcp Zn and Cl₂ molecules.", "No moments survive from a start with parallel spins.", "The band gap is direct, at Γ."], "on_the_method": {"known_error": "On compounds with a large volume per atom in our tests, it missed measured formation enthalpies by 0.06 eV per atom and volumes by 1.7% on average. Its competing phases and elements may have used any of our builds. Put on one zero, their energies agreed within 0.13 meV per atom in nine of ten, but about one magnetic run in fifty ended in another state."}}, "run_times": {"relaxation_and_ground_state": ["The learned potential PET-MAD, first guess at the structure, which DFT may not use (18 atoms): 11 s on 4 vCPUs (AMD EPYC).", "r²SCAN+rVV10 single point, 2 runs (18 atoms): 14 s (75 k-points) and 33 s (32 k-points, spin-polarised) on 4 vCPUs (Intel Xeon).", "r²SCAN+rVV10 relaxation (18 atoms, 32 k-points, 6 steps): 12 s on 16 vCPUs (AMD EPYC).", "r²SCAN+rVV10 single point with band energies (18 atoms, 32 k-points, bands at 38 k-points): 17 s on 16 vCPUs (Intel Xeon).", "r²SCAN+rVV10 single point with band energies (18 atoms, 32 k-points, bands at 3 k-points): 14 s on 4 vCPUs (Intel Xeon).", "Together these used 13 vCPU-minutes."]}}